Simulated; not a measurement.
{"formula": "CeSe2Br2", "space_group": "C2/m", "property": "orbital make-up of the electronic states", "method": {"name": "r²SCAN+rVV10, with Löwdin's projections of the states", "program": "our DFT code", "known_error": "In our tests on 61 crystals, our DFT code and VASP agreed within 0.05 eV on a centre and 1 point on a share nine times in ten, but another choice of orbitals often changes a share by 10 to 60% of itself, and typically moves a centre by 0.1 eV, or by 0.3 for an early metal's d and 0.7 for a metal's p."}, "notes": ["Our DFT code projects the states on free atoms' orbitals, made orthogonal by Löwdin's method, and our own script averages over energy, so counts and shares are approximate.", "A shell's centre is the mean energy of the middle 80% of its filled states, over all its element's atoms, and its marks are the means around their 10% and 90% points. Its count includes its share of the bonds, so a formally empty shell has one too.", "Energies are from the valence-band top, and states are counted down to −12 eV, or −17 for Ce 5d, Se 4p and Br 4p. A shell may have gaps between its marks, so its centre is a mean and needn't be a level. Weight in a distant band can pull a mark far out, and the centre too.", "The shares of the highest filled and the lowest empty state are means over any states that are degenerate with them. Those within 0.3 eV can differ, since a flatter band nearby can outweigh that state.", "The rest of the states lies in shells that aren't named, such as most elements' outer s, or in no orbital, as between the atoms. Most metals' empty p shells aren't projected on, so their neighbours' counts and shares take in part of that weight.", "The d shell of Ce is wide enough to take in part of the neighbours' states, so its weight in the filled states can be too high.", "These states are calculated without spin–orbit coupling, which would split Br 4p, Ce 4f and Se 4p.", "The remaining notes are on the crystal's structure and ground state.", "r²SCAN leaves the 4f electron of trivalent Ce at the Fermi level, which can make an insulator a metal. A partly filled 4f shell has several states in r²SCAN, and a calculation can end in one that is up to 0.1 eV per atom above the lowest."], "caution": "The crystal's structure or ground state is in some doubt; see the notes after the results.", "structure": {"cell": {"a": 7.098, "b": 13.341, "c": 7.102, "beta": 112.45}, "sites": [["Ce", "4g", 0, 0.148, 0], ["Se", "4i", 0.1406, 0, 0.333], ["Se", "4i", 0.3317, 0, 0.1321], ["Br", "8j", 0.2716, 0.2973, 0.253]], "relaxed_in": "r²SCAN+rVV10", "starting_structure": "a calculated one from the Alexandria database"}, "values": {"filled_shells": {"Ce 5d": {"electrons_per_atom": 2.1, "centre_eV": null, "lower_mark_eV": null, "upper_mark_eV": -0.9}, "Ce 4f": {"electrons_per_atom": 1.0, "centre_eV": -0.98, "lower_mark_eV": -2.6, "upper_mark_eV": -0.1}, "Se 4p": {"electrons_per_atom": 4.1, "centre_eV": -2.35, "lower_mark_eV": -4.6, "upper_mark_eV": -0.5}, "Br 4p": {"electrons_per_atom": 5.2, "centre_eV": -2.54, "lower_mark_eV": -3.7, "upper_mark_eV": -1.6}}, "shares_within_0.3_eV_of_the_valence_band_top_percent": {"Se 4p": 59, "Ce 4f": 33, "Ce 5d": 5, "Br 4p": 2, "the rest": 1}, "shares_within_0.3_eV_of_the_conduction_band_bottom_percent": {"Ce 4f": 95, "Se 4p": 2, "Br 4p": 1, "Ce 5d": 1}, "shares_of_the_highest_filled_state_percent": {"Se 4p": 53, "Ce 4f": 40, "Ce 5d": 5, "Br 4p": 1, "the rest": 1}, "shares_of_the_lowest_empty_state_percent": {"Ce 4f": 98, "Ce 5d": 1, "Se 4p": 1}}, "ground_state": {"method": "r²SCAN+rVV10", "program": "our DFT code", "energy_above_hull_meV_per_atom": 66, "magnetic_order": "none"}, "notes_on_the_results": {"notes": ["Part of Ce 5d lies far down, among the s bands, which pull its lower mark down to −13.3 eV, and can pull its centre too, which comes out at −3.71 eV, so neither is given as a value.", "The remaining notes are on the crystal's structure and ground state.", "The crystal's relaxation moved far from the starting structure.", "At its size, the gap in r²SCAN+rVV10 is typically 20 to 40% too narrow, by our tests, and can be under half the real one.", "Its Ce comes out tetravalent, with no moment, which is doubtful in a compound without N, O, F or Cl: in our tests Ce was trivalent in all 30 such compounds that had a gap and a measured structure, though most of their formulas ask for that. So the real crystal, if it exists, may have moments on Ce, and then a narrower gap or none, whatever the method's usual error."]}, "run_times": {"this_property": ["Our DFT code, r²SCAN+rVV10 single point with density of states (10 atoms, 5×5×5 k-mesh, 900-point k-mesh for the density of states): 72 s on 16 vCPUs (Intel Xeon)."]}}